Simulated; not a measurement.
{"formula": "Sc3CrO6", "space_group": "R-3", "property": "relaxed structure and ground state", "method": {"name": "BEEF-vdW", "program": "VASP 6.6.1", "in_general": "The crystal is relaxed with density functional theory in VASP, a plane-wave PAW code, using BEEF-vdW, a nonlocal van der Waals functional that was trained on molecules, solids and surfaces, with spin. DFT starts from a learned potential's guess (PET-MAD or PET-OMat) where that lies near the starting structure, and from the starting structure too where the guess goes far. A few collinear magnetic orders are tried wherever a moment survives, and the relaxation keeps the starting symmetry unless such an order lowers it. All this is at 0 K, for perfectly ordered crystals, without zero-point energy, spin–orbit coupling or a Hubbard U. VASP gives the energies, forces and stresses, and our own optimiser moves the atoms and the cell, with the stress corrected for the finite cutoff."}, "structure": {"cell": {"a": 8.856, "c": 10.319}, "sites": [["Sc", "18f", 0.0426, 0.2668, 0.2052], ["Cr", "3a", 0, 0, 0], ["Cr", "3b", 0, 0, 0.5], ["O", "18f", 0.0247, 0.2091, 0.4008], ["O", "18f", 0.0271, 0.1865, 0.878]], "relaxed_in": "BEEF-vdW", "starting_structure": "a calculated one from the Alexandria database", "before_relaxation": {"space_group": "R-3", "cell": {"a": 8.86, "c": 10.345}, "sites": [["Sc", "18f", 0.0423, 0.267, 0.2058], ["Cr", "3a", 0, 0, 0], ["Cr", "3b", 0, 0, 0.5], ["O", "18f", 0.025, 0.2104, 0.4011], ["O", "18f", 0.0273, 0.1868, 0.8772]]}}, "values": {"volume_Å3_per_atom": 11.68, "density_g_per_cm3": 4.02, "formation_energy_eV_per_atom": -3.202, "band_gap_eV": 2.02, "least_direct_gap_eV": 2.02, "magnetic_order": "ferromagnetic", "net_spin_moment_μB_per_formula_unit": 3.0, "largest_atomic_spin_moment_μB": 2.45}, "notes_on_the_results": {"notes": ["Relaxed Sc₃CrO₆: space group R-3, 20 atoms in the primitive cell, 11.68 Å³ per atom, 4.02 g/cm³", "Neighbours: Sc has 6 O at 2.07 to 2.19 Å. Cr1 has 6 O at 1.99 Å [CrO₆ octahedron, angles 84 to 96°]. Cr2 has 6 O at 2.03 Å [CrO₆ octahedron, angles 83 to 97°]. O1 has 1 Cr at 2.03 Å and 3 Sc (1 at 2.07 and 2 at 2.19 Å). O2 has 1 Cr at 1.99 Å and 3 Sc (1 at 2.11, 1 at 2.12 and 1 at 2.16 Å). The shortest Sc–Cr distance is 3.05 Å and Sc–Sc 3.26 Å.", "Formation energy: −3.202 eV per atom, from hcp Sc (space group P6_3/mmc, ferromagnetic in BEEF-vdW, unlike the real metal), antiferromagnetic bcc Cr (space group Im-3m) and O₂ molecules.", "Magnetism: undecided, since the lowest states are too close to rank with confidence. One has a net moment of 1.5 μB per formula unit, and the results here are for another, which is ferromagnetic, with a net moment of 3.00 μB per formula unit (μ₀M = 0.299 T). The moments within atomic spheres, whose radii are about 0.4 of each atom's shortest bond and so grow with it, are Cr1 2.38, Cr2 2.45 μB.", "No state is clearly lower than this one, of those found from eight collinear starts. On the structure relaxed from parallel spins, rougher runs with fewer k-points give the states these energies in meV per Cr, by the share of pairs that are opposed: half of Cr1–Cr2 at 5.16 Å, half at 5.39 Å and none of Cr2–Cr2 at 6.16 Å, −4.5; all of Cr1–Cr2 at 5.16 Å, 1/3 at 5.39 Å and 2/3 of Cr2–Cr2 at 6.16 Å, −4.0; none of Cr1–Cr2 at 5.16 Å, 2/3 at 5.39 Å and 2/3 of Cr2–Cr2 at 6.16 Å, −3.9; parallel, 0. With the full k-points, and relaxed only where that promised a gain, the best other state lies 0.8 meV per Cr lower. That is within these runs' error, and here parallel spins are shown. The gap depends on the order: in BEEF-vdW and on the same k-points, the other state, with a net moment of 1.5 μB per formula unit, has a gap that is 0.09 eV wider. The list leaves out further states, from −3.6 up.", "Band gap (BEEF-vdW): 2.02 eV, direct, at the zone-boundary point k = (0.5, 0.5, 0). Both edges belong to the majority spin. Here k is in the reciprocal axes of the conventional cell."]}, "run_times": {"this_calculation": ["The learned potential PET-OMat, first guess at the structure, which DFT may not use (20 atoms): 12 s on 4 vCPUs (AMD EPYC).", "VASP, BEEF-vdW single point, 17 runs: from 59 s (20 atoms, 3×3×3 k-mesh, light settings) to 2.6 h (80 atoms, 32 k-points, spin-polarised) on 32 vCPUs, summing to 7.0 h.", "The learned potential PET-OMat, finite-difference Hessian to precondition DFT's relaxation (20 atoms): 11 s on 4 vCPUs (AMD EPYC).", "VASP, BEEF-vdW relaxation (20 atoms, 3×3×3 k-mesh, spin-polarised, 3 steps): 3.3 min on 32 vCPUs (Intel Xeon).", "VASP, BEEF-vdW single point with band energies (20 atoms, 128 k-points, bands at 100 k-points, spin-polarised): 17 min on 32 vCPUs (AMD EPYC).", "Together these used 235 vCPU-hours."]}}